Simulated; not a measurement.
{"formula": "SrCa2Ni", "space_group": "C2/m", "property": "electric field gradients and quadrupole couplings", "method": {"name": "r²SCAN", "program": "our DFT code", "known_error": "In our tests on 74 crystals, none a known magnet or with a U, 83 quadrupole couplings lay typically 10% from the measured ones, but small ones can be far off, and in four salts with nearly degenerate d orbitals Fe's Mössbauer splittings were mostly 1.6 to 3 times too large."}, "notes": ["The gradients are for atoms at rest. Vzz is the tensor's principal value of largest size. A coupling is the size of eQVzz/h, for the isotope's tabulated quadrupole moment Q (Stone, IAEA, INDC(NDS)-0833, 2021). A site's number counts its element's sites in the structure's order.", "The gradient at Ni is less sure than the known error says. In our repeats of gradients over 0.3 × 10²¹ V/m² that passed our other checks, our DFT code's and VASP's sizes differed by over a quarter at 17 of 48 sites of Ni and 12 of 44 of Ir, against 4% of all others.", "The remaining notes are on the crystal's structure and ground state.", "r²SCAN can give a metal moments that are too large, or that the real one lacks, and can choose the wrong order."], "caution": "Some of these results are doubtful; see the notes after them.", "values": {"sites": {"Sr": {"Vzz_1e21_V_per_m2": 2.92, "asymmetry": 0.7, "isotope": "87Sr", "quadrupole_coupling_size_MHz": 21.5, "highest_NQR_line_MHz": 3.45}, "Ca1": {"Vzz_1e21_V_per_m2": 1.49, "asymmetry": 0.06, "Vzz_axis": "along c", "isotope": "43Ca", "quadrupole_coupling_size_MHz": 1.47, "highest_NQR_line_MHz": 0.316}, "Ca2": {"Vzz_1e21_V_per_m2": -1.55, "asymmetry": 0.94, "Vzz_axis": "along b", "isotope": "43Ca", "quadrupole_coupling_size_MHz": 1.53, "highest_NQR_line_MHz": 0.297}, "Ni": {"Vzz_1e21_V_per_m2": -1.29, "asymmetry": 0.38, "isotope": "61Ni", "quadrupole_coupling_size_MHz": 5.05, "highest_NQR_line_MHz": 2.59}}}, "structure": {"cell": {"a": 14.002, "b": 4.122, "c": 9.441, "beta": 94.75}, "sites": [["Sr", "4i", 0.1289, 0, 0.4458], ["Ca", "4i", 0.2767, 0, 0.8571], ["Ca", "4i", 0.4564, 0, 0.1702], ["Ni", "4i", 0.0796, 0, 0.048]], "relaxed_in": "r²SCAN", "starting_structure": "a calculated one from the Alexandria database"}, "ground_state": {"method": "r²SCAN", "program": "our DFT code", "energy_above_hull_meV_per_atom": 61, "magnetic_order": "ferromagnetic", "kind_of_order_is_decided_in_this_method": false}, "notes_on_the_results": {"notes": ["The run for the nuclei lost most of the crystal's weak moments, so its values aren't those of the magnetic state.", "At Sr and Ni, a coarser mesh of k-points may change the gradient by up to a quarter, or by 0.04 × 10²¹ V/m² where it is small.", "Where the asymmetry is near 1, Vzz's sign and axis say little.", "The remaining notes are on the crystal's structure and ground state.", "The magnetic order is undecided, since a rougher run with opposed spins, which are slight within the atomic spheres, ended near or below parallel spins and wasn't followed up."]}, "run_times": {"this_property": ["Our DFT code, r²SCAN single point with electric field gradients, 2 runs (8 atoms, spin-polarised): 2.8 min (768 k-points) and 4.9 min (1,620 k-points) on 16 vCPUs (AMD EPYC)."]}}